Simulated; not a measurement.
{"formula": "U2VSe6", "space_group": "C2/m", "property": "magnetic ground state among collinear orders", "method": {"name": "r²SCAN+rVV10", "program": "dft", "known_error": "On compounds of Ce, Yb and the actinides in our tests, it told rightly whether a magnet has a net moment or is an antiferromagnet in 29 of 41, and gave moments to 30 of 43 that have no magnetic order."}, "notes": ["The moments are spins alone, and a site's is that within a sphere whose radius is about 0.4 of its atom's shortest bond.", "A label such as Se1 counts that element's sites, in the structure's order.", "The values with spin–orbit coupling rest on a further run, with no atom moved and the spins started along c. All the others leave it out.", "The polarisation is averaged over about 0.1 eV.", "A partly filled 5f shell has several states in r²SCAN, and a calculation can end in one that is up to 0.1 eV per atom above the lowest, with another gap and another ranking of the magnetic orders.", "The moments on uranium are the spins alone, without the orbital moment, which opposes the spin and is usually as large or larger. The real moments on uranium, and their order, may be quite different, or they may vanish.", "Without a U, r²SCAN+rVV10 can turn an insulating sulfide or selenide with moments into a metal, as r²SCAN did GaV₄S₈ in our tests, though most such metals had no gap in HSE06 either.", "r²SCAN+rVV10 can give a metal moments that are too large, or that the real one lacks, and can choose the wrong order."], "caution": "Some of these results are doubtful; see the notes after them.", "structure": {"cell": {"a": 16.35, "b": 4.03, "c": 7.706, "beta": 100.46}, "sites": [["U", "4i", 0.3406, 0, 0.6837], ["V", "2a", 0, 0, 0], ["Se", "4i", 0.1588, 0, 0.0675], ["Se", "4i", 0.165, 0, 0.5736], ["Se", "4i", 0.4919, 0, 0.2174]], "relaxed_in": "r²SCAN+rVV10", "starting_structure": "a calculated one from the Alexandria database"}, "values": {"magnetic_order": "ferromagnetic", "kind_of_order_is_decided_in_this_method": false, "net_moment_μB_per_formula_unit": 5.0, "magnetisation_T": 0.23, "site_moments_μB": {"U": 1.74, "V": 1.74, "Se1": -0.11, "Se2": -0.12, "Se3": -0.12}, "spin_polarisation_at_fermi_level_percent": 100, "whole_band_gap_of_the_insulating_spin_eV": 1.63, "with_spin_orbit": {"sizes_of_spin_moments_μB": {"U": 1.57, "V": 1.76}, "net_spin_moment_μB_per_formula_unit": 4.8}, "without_it_on_the_same_k_points": {"sizes_of_spin_moments_μB": {"U": 1.73, "V": 1.74}, "net_spin_moment_μB_per_formula_unit": 5.0}, "list_of_orders": [{"order": "spins opposed in none of the U–V pairs at 3.81 Å, all of the U–U pairs at 4.22 Å and none at 6.37 Å", "energy_meV_per_magnetic_atom": -3.4}, {"order": "spins opposed in none of the U–V pairs at 3.81 Å, all of the U–U pairs at 4.22 Å and all at 6.37 Å", "energy_meV_per_magnetic_atom": -0.5}, {"order": "parallel spins", "energy_meV_per_magnetic_atom": 0}, {"order": "spins opposed in all of the U–V pairs at 3.81 Å, none of the U–U pairs at 4.22 Å and all at 6.37 Å", "energy_meV_per_magnetic_atom": 52}, {"order": "U opposed to V (spins opposed in all of the U–V pairs at 3.81 Å, none of the U–U pairs at 4.22 Å and none at 6.37 Å)", "energy_meV_per_magnetic_atom": 53}]}, "ground_state": {"method": "r²SCAN+rVV10", "program": "dft", "energy_above_hull_meV_per_atom": 91}, "notes_on_the_results": {"notes": ["By their coarse meshes of k-points, the list's energies can be several meV off.", "The magnetic order is undecided, since the lowest states are too close to rank with confidence. One of them has opposed spins and no net moment, and the values are for another.", "This is the lowest state found from 20 collinear starts. The list's distances and energies, per U or V atom, are from rougher runs with fewer k-points, on the structure relaxed from parallel spins. With the two compared states relaxed and with the full k-points, the best other state lies 0.9 meV per U or V atom higher. The list leaves out further states, from +0.1 up.", "It is a half-metal, with its gap in the minority spin. r²SCAN puts the filled 5f levels of uranium too high and the empty ones too low, which can close a gap, and then makes its magnetic order and spin polarisation unreliable.", "Spin–orbit coupling takes the ground state's density of states at the Fermi level from 0.18 to 0.27 per eV per atom."]}}